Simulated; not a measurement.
{"formula": "Y3GaSi3", "space_group": "Imm2", "property": "plasma frequency and Fermi velocity", "method": {"name": "r²SCAN", "program": "The DFT code and BoltzTraP2 26.3.1", "known_error": "In our tests on 28 metals, its plasma frequencies missed the measured ones by 13% in the median and were mostly too high, most of all in the magnets Fe and FeSn, at 1.7 and 2.6 times the measured."}, "notes": ["BoltzTraP2 interpolated the bands from 282 irreducible k-points. The sums over the Fermi surface are at 300 K, without spin–orbit coupling. The plasma frequency is Drude's, unscreened. All electrons are taken to have one mean free path λ, which isn't calculated. Correlations that make electrons heavier are left out."], "values": {"plasma_frequency_eV": 3.17, "rms_fermi_velocity_1e5_m_per_s": 4.78, "resistivity_times_mean_free_path_1e-16_ohm_m2": 24.6, "lowest_plasma_frequency_eV": 2.44, "highest_plasma_frequency_eV": 4.22, "resistivity_times_mean_free_path_along_best_axis_1e-16_ohm_m2": 13.7, "resistivity_times_mean_free_path_along_worst_axis_1e-16_ohm_m2": 41.7}, "structure": {"cell": {"a": 3.889, "b": 4.241, "c": 17.817}, "sites": [["Y", "2a", 0, 0, 0], ["Y", "2a", 0, 0, 0.3701], ["Y", "2b", 0, 0.5, 0.6806], ["Ga", "2b", 0, 0.5, 0.2506], ["Si", "2a", 0, 0, 0.5366], ["Si", "2a", 0, 0, 0.8325], ["Si", "2b", 0, 0.5, 0.1173]], "relaxed_in": "r²SCAN", "starting_structure": "a calculated one from the Alexandria database"}, "ground_state": {"method": "r²SCAN", "program": "dft", "energy_above_hull_meV_per_atom": 13, "magnetic_order": "none"}, "notes_on_the_results": {"notes": ["The plasma frequency is 4.22 eV along a, 2.52 along c and 2.44 along b, with a root mean square of 3.17. On their own k-mesh, these sums have 0.35 states per eV and atom at the Fermi level.", "The resistivity times λ is 13.7 × 10⁻¹⁶ Ω m² along a, 40.2 along c and 41.7 along b, with a harmonic mean of 24.6."]}, "run_times": {"this_property": ["r²SCAN single point with band energies (7 atoms, 320 k-points, bands at 98 k-points): 23 s on 4 vCPUs (AMD EPYC).", "r²SCAN single point with band energies, 2 runs (7 atoms, 320 k-points): 17 s (bands at 282 k-points) and 18 s (bands at 320 k-points) on 16 vCPUs (AMD EPYC).", "BoltzTraP2, band interpolation and Boltzmann transport, 2 runs (7 atoms): 4 s (3 bands, 98 irreducible k-points) and 5 s (4 bands, 282 irreducible k-points) on 4 vCPUs (AMD EPYC).", "Together these used 11 vCPU-minutes."]}}